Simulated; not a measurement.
{"formula": "CaIrZnGa", "space_group": "Cmc2_1", "property": "plasma frequency and Fermi velocity", "method": {"name": "r²SCAN", "program": "The DFT code and BoltzTraP2 26.3.1", "known_error": "In our tests on 28 metals, its plasma frequencies missed the measured ones by 13% in the median and were mostly too high, most of all in the magnets Fe and FeSn, at 1.7 and 2.6 times the measured."}, "notes": ["BoltzTraP2 interpolated the bands from 1576 irreducible k-points. The sums over the Fermi surface are at 300 K, without spin–orbit coupling. The plasma frequency is Drude's, unscreened. All electrons are taken to have one mean free path λ, which isn't calculated. Correlations that make electrons heavier are left out."], "structure": {"cell": {"a": 4.079, "b": 10.475, "c": 7.154}, "sites": [["Ca", "4a", 0, 0.0627, 0], ["Ir", "4a", 0, 0.216, 0.4932], ["Zn", "4a", 0, 0.3485, 0.1912], ["Ga", "4a", 0, 0.3394, 0.8024]], "relaxed_in": "r²SCAN", "starting_structure": "a calculated one from the Open Quantum Materials Database"}, "values": {"plasma_frequency_eV": 4.2, "rms_fermi_velocity_1e5_m_per_s": 5.04, "resistivity_times_mean_free_path_1e-16_ohm_m2": 16.2, "lowest_plasma_frequency_eV": 1.85, "highest_plasma_frequency_eV": 5.03, "resistivity_times_mean_free_path_along_best_axis_1e-16_ohm_m2": 10.0, "resistivity_times_mean_free_path_along_worst_axis_1e-16_ohm_m2": 63.4}, "ground_state": {"method": "r²SCAN", "program": "dft", "energy_above_hull_meV_per_atom": 44, "magnetic_order": "none"}, "notes_on_the_results": {"notes": ["The plasma frequency is 5.03 eV along a, 4.93 along c and 1.85 along b, with a root mean square of 4.20. On their own k-mesh, these sums have 0.51 states per eV and atom at the Fermi level.", "The resistivity times λ is 10.0 × 10⁻¹⁶ Ω m² along a, 14.4 along c and 63.4 along b, with a harmonic mean of 16.2."]}, "run_times": {"this_property": ["r²SCAN single point with band energies (8 atoms, 288 k-points, bands at 102 k-points): 40 s on 4 vCPUs (AMD EPYC).", "r²SCAN single point with band energies, 6 runs (8 atoms, 288 k-points): from 15 s (bands at 228 k-points) to 36 s (bands at 1,576 k-points) on 16 vCPUs (AMD EPYC), summing to 2.1 min.", "BoltzTraP2, band interpolation and Boltzmann transport, 4 runs (8 atoms, 5 bands): from 5 s (102 irreducible k-points) to 13 s (1,576 irreducible k-points) on 4 vCPUs (Intel Xeon), summing to 29 s.", "Together these used 39 vCPU-minutes."]}}